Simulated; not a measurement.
{"material": "amorphous Ge₁₇S₅₁Te₃₂", "family": "selector and phase-change alloys", "design": {"base": "S", "second": "Te", "second_percent": 32, "third": "Ge", "third_percent": 17, "fourth": null, "fourth_percent": 0}, "nominal_atomic_percent": {"Ge": 17.0, "S": 51.0, "Te": 32.0}, "method": "One cell of this glass, which learned potentials quenched from the melt and DFT then relaxed. One cell's values scatter about the glass's. The melts were cooled under a load, which was chosen to bring six trial glasses near their measured densities. So fast a quench leaves more disorder than a real glass has, and the composition may really crystallise or unmix. VASP then calculated the cells in r²SCAN+rVV10 at one k-point, without spin. A cell counts as relaxed if no force is over 0.15 eV/Å. A learned potential proposes how the ions follow a strain or a field, and directions in which it slides are pinned. That can leave one cell's modulus a fifth too high. The moduli are Voigt's averages, an upper bound. Neighbours are counted within 0.4 Å of the sum of their covalent radii but not across four-membered rings, and their means are over the atoms. The mean bond length averages each kind of bond's median. The formation energy is from the elements' crystals and molecules, whose runs had their own cutoff and k-meshes, with no correction. The electrons' responses are plain r²SCAN's. The spectrum is of independent electrons on a finer mesh, with the empty bands raised by HSE06's shift. Tauc's line is fitted where α is 100,000 to 400,000 per cm. The index is at 1550 nm, from that spectrum alone. The index leaves out the defects' absorption, below the Tauc gap or under 0.25 eV in r²SCAN. A nearly gapless cell's index can be a fifth from the others'.", "check_against_measurements": {"summary": "Against measurements on chalcogenide films and glasses, this method's mean error, and its root-mean-square error in a change, were: density 3% low and 4% (32 cases, and 1 with no value); Young's modulus 14% low and 20% (32 cases); index 7% high and 11% (18 cases); dielectric constant κ 4% high and 24% (8 cases, and 2 with no value); Tauc gap 22% low and 29% (27 cases). Over amorphous materials of all sorts, they were 1% high and 2% for 50 bond lengths, and 1% high and 13% for 53 coordination numbers. Between like materials the Tauc gap did no better than predicting no change. There were too few cases to judge dielectric constant κ. No formation energy or thermal conductivity was compared.", "properties": {"density": {"bar": "met", "least_change_taken_as_resolved": "10%"}, "Young's modulus": {"bar": "missed, with an error in a change of 20%, against a bar of 13% and 44% for predicting no change", "least_change_taken_as_resolved": "22%"}, "refractive index": {"bar": "missed, with an error in a change of 11%, against a bar of 3.5% and 22% for predicting no change", "least_change_taken_as_resolved": "13%"}, "mean bond length": {"bar": "missed, with an error in a change of 2.7% among films, against a bar of 2% and 22% for predicting no change", "least_change_taken_as_resolved": "4%"}, "mean coordination number": {"bar": "missed, with an error in a change of 13% (15% among films), against a bar of 10% and 69% for predicting no change", "least_change_taken_as_resolved": "17%"}}, "failed": {"Tauc gap, between like materials": "an error in a change of 29%, against a bar of 9% and 24% for predicting no change"}}, "atoms_in_the_cell": {"Ge": 17, "S": 51, "Te": 32}, "density_g_per_cm3": 3.81, "youngs_modulus_gpa": 16.322, "mean_coordination": 2.36, "mean_bond_length_angstrom": 2.364, "formation_energy_ev_per_atom": -0.088, "static_dielectric_constant": 11.053, "refractive_index": 2.719, "tauc_gap_ev": 0.988, "bulk_modulus_gpa": 12.424, "shear_modulus_gpa": 6.37, "electronic_dielectric_constant": 7.54, "hse06_gap_between_levels_at_gamma_ev": 1.327, "failures": [], "structure_from_the_learned_potential": {"cubic_cell_side_angstrom": 14.302, "positions_angstrom": {"Ge": [[1.081, 10.507, 10.494], [8.366, 8.194, 13.71], [4.434, 10.455, 5.011], [4.058, 6.345, 10.483], [2.49, 3.437, 11.634], [13.477, 13.273, 1.33], [13.619, 5.892, 6.269], [4.181, 13.219, 6.206], [7.156, 5.617, 11.832], [1.551, 4.869, 8.702], [3.857, 0.428, 12.522], [5.113, 7.953, 13.241], [5.138, 7.267, 3.608], [10.719, 6.922, 7.525], [1.383, 13.162, 12.881], [13.564, 7.318, 9.345], [1.545, 11.678, 7.844]], "S": [[4.397, 2.562, 12.383], [5.173, 0.913, 6.047], [4.687, 8.39, 11.108], [11.95, 11.651, 1.39], [14.002, 5.204, 9.873], [7.023, 0.41, 11.369], [5.402, 11.439, 6.865], [1.004, 12.811, 2.512], [11.385, 7.576, 9.549], [10.02, 9.569, 14.265], [1.027, 4.486, 6.561], [8.462, 6.539, 0.922], [8.301, 3.754, 12.218], [13.666, 6.223, 4.061], [11.494, 12.836, 7.224], [8.597, 11.441, 2.359], [0.927, 10.924, 5.891], [13.606, 13.833, 13.465], [10.699, 10.78, 9.633], [11.006, 8.458, 5.919], [0.274, 8.441, 10.984], [5.902, 5.165, 10.034], [12.86, 0.735, 2.587], [7.803, 12.816, 1.078], [2.828, 10.373, 9.142], [8.27, 11.595, 11.617], [11.721, 4.983, 6.999], [2.468, 2.99, 9.413], [7.175, 11.456, 9.954], [6.546, 9.446, 14.011], [2.861, 13.962, 0.066], [14.076, 7.857, 7.236], [2.969, 6.588, 8.574], [1.425, 10.932, 12.663], [5.841, 5.859, 13.636], [3.843, 12.442, 4.134], [8.572, 6.507, 7.906], [5.896, 9.404, 3.646], [2.298, 14.049, 11.049], [10.19, 12.204, 11.006], [8.468, 7.426, 11.598], [7.409, 2.681, 0.846], [11.285, 2.084, 11.924], [5.803, 13.652, 12.61], [10.06, 11.549, 7.824], [2.441, 13.692, 7.524], [14.131, 11.897, 9.303], [0.619, 2.619, 12.443], [3.195, 8.331, 0.013], [3.988, 6.685, 5.352], [2.657, 5.612, 12.049]], "Te": [[3.9, 3.212, 1.834], [6.082, 4.701, 6.208], [8.888, 1.833, 4.825], [9.633, 1.893, 1.335], [9.548, 13.912, 14.065], [2.49, 8.876, 5.667], [11.904, 6.309, 12.874], [14.136, 3.446, 0.476], [3.239, 6.746, 1.826], [8.322, 3.242, 7.09], [13.785, 14.157, 4.802], [12.592, 10.437, 3.394], [10.39, 7.327, 2.236], [6.917, 5.277, 3.621], [3.221, 2.375, 5.954], [5.886, 1.322, 2.188], [12.857, 1.554, 10.177], [10.14, 3.795, 10.604], [0.253, 8.891, 2.303], [14.19, 6.126, 0.143], [11.944, 9.023, 12.8], [2.168, 1.858, 3.489], [7.942, 13.592, 5.474], [6.735, 13.792, 9.181], [8.754, 8.704, 5.01], [10.121, 4.875, 3.53], [9.99, 12.638, 3.923], [7.67, 8.735, 7.599], [13.113, 1.719, 6.637], [10.921, 0.739, 8.238], [12.89, 4.028, 3.382], [2.104, 10.87, 1.634]]}}, "structure_relaxed_by_dft": {"cubic_cell_side_angstrom": 14.471, "positions_angstrom": {"Ge": [[1.009, 10.68, 10.643], [8.624, 8.084, 13.705], [4.43, 10.667, 5.16], [3.959, 6.539, 10.698], [2.488, 3.574, 11.857], [13.658, 13.382, 1.409], [13.767, 5.913, 6.398], [4.153, 13.37, 6.424], [7.132, 5.666, 11.74], [1.501, 4.996, 8.911], [3.785, 0.449, 12.719], [5.255, 7.861, 13.512], [5.261, 7.613, 3.788], [10.788, 6.926, 7.633], [1.346, 13.299, 13.116], [13.66, 7.438, 9.438], [1.513, 11.845, 7.984]], "S": [[4.29, 2.611, 12.747], [5.268, 0.835, 6.24], [4.671, 8.53, 11.444], [12.18, 11.709, 1.282], [14.106, 5.336, 10.066], [6.998, 0.434, 11.503], [5.361, 11.579, 7.061], [1.04, 12.866, 2.555], [11.46, 7.656, 9.661], [10.196, 9.569, 14.19], [1.009, 4.512, 6.786], [9.177, 6.251, 0.366], [8.274, 3.764, 11.506], [13.86, 6.157, 4.186], [11.562, 12.962, 7.37], [8.72, 11.727, 2.087], [0.872, 11.104, 6.058], [13.809, 14.109, 13.755], [10.848, 10.984, 9.897], [11.047, 8.572, 6.123], [0.223, 8.581, 11.064], [5.73, 5.357, 10.036], [13.043, 0.604, 2.77], [8.089, 13.216, 0.858], [2.781, 10.534, 9.318], [8.306, 11.738, 11.779], [11.865, 5.01, 7.14], [2.504, 3.151, 9.645], [7.256, 11.638, 10.086], [6.793, 9.18, 14.418], [2.904, 14.019, 0.096], [14.181, 7.924, 7.315], [2.805, 6.811, 8.815], [1.286, 11.069, 12.84], [5.973, 5.735, 13.668], [3.737, 12.64, 4.347], [8.637, 6.412, 8.013], [5.956, 9.77, 3.766], [2.156, 14.3, 11.286], [10.238, 12.364, 11.258], [8.416, 7.502, 11.534], [7.22, 2.501, 0.187], [11.416, 2.368, 11.896], [5.731, 13.816, 12.657], [10.14, 11.728, 8.091], [2.461, 13.867, 7.779], [14.269, 12.111, 9.462], [0.47, 2.891, 12.473], [3.369, 8.319, 0.155], [4.368, 7.097, 5.713], [2.633, 5.745, 12.314]], "Te": [[4.15, 3.518, 2.259], [6.178, 4.107, 4.986], [9.319, 1.391, 5.08], [9.503, 2.31, 0.935], [9.918, 14.357, 14.185], [2.609, 8.969, 5.788], [12.508, 6.262, 13.372], [0.01, 3.292, 0.365], [3.254, 6.981, 2.149], [8.317, 3.418, 6.646], [13.937, 14.023, 4.916], [12.706, 10.474, 3.3], [10.541, 7.325, 2.104], [7.087, 5.866, 3.047], [3.375, 2.347, 6.199], [5.862, 1.329, 1.811], [12.862, 1.46, 10.21], [10.559, 4.498, 11.06], [0.301, 8.909, 2.456], [0.29, 6.0, 0.587], [12.185, 8.903, 12.863], [2.347, 2.001, 3.678], [8.005, 13.436, 5.6], [6.87, 13.973, 9.291], [8.742, 8.946, 5.382], [10.176, 5.14, 3.742], [10.007, 12.622, 3.917], [7.799, 8.707, 7.924], [13.481, 1.479, 6.724], [11.047, 0.822, 8.094], [12.774, 4.081, 3.571], [2.119, 10.93, 1.68]]}}, "run_times": ["melt and quench on a learned NEP in LAMMPS, and an anneal on PET-MAD-S 1.6, 6 runs (100 atoms): 784 to 829 s each on 4 vCPUs (Intel Xeon).", "r²SCAN+rVV10 relaxation in VASP, 6 runs (100 atoms): 1,219 to 3,280 s each on 16 vCPUs (AMD EPYC, Intel Xeon).", "r²SCAN response to a field in VASP, with no result, 2 runs: 64 to 127 s each on 16 vCPUs (AMD EPYC, Intel Xeon).", "r²SCAN+rVV10 elastic constants in VASP, 6 runs (100 atoms): 821 to 1,952 s each on 16 vCPUs (AMD EPYC, Intel Xeon).", "HSE06 levels in VASP, 4 runs (100 atoms): 162 to 355 s each on 16 vCPUs (AMD EPYC, Intel Xeon).", "r²SCAN optical spectrum in VASP, 4 runs (100 atoms): 412 to 1,522 s each on 16 vCPUs (AMD EPYC, Intel Xeon).", "r²SCAN response to a field in VASP, 2 runs (100 atoms): 2,743 to 5,727 s each on 16 vCPUs (AMD EPYC).", "r²SCAN+rVV10 force constants in VASP, 2 runs (100 atoms): 548 to 1,226 s each on 16 vCPUs (AMD EPYC, Intel Xeon)."]}